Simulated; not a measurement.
{"formula": "ZrO2", "space_group": "Pbca", "property": "orbital make-up of the electronic states", "method": {"name": "r²SCAN, with Löwdin's projections of the states", "program": "our DFT code", "known_error": "In our tests on 61 crystals, our DFT code and VASP agreed within 0.05 eV on a centre and 1 point on a share nine times in ten, but another choice of orbitals often changes a share by 10 to 60% of itself, and typically moves a centre by 0.1 eV, or by 0.3 for an early metal's d and 0.7 for a metal's p."}, "notes": ["Our DFT code projects the states on free atoms' orbitals, made orthogonal by Löwdin's method, and our own script averages over energy, so counts and shares are approximate.", "A shell's centre is the mean energy of the middle 80% of its filled states, over all its element's atoms, and its marks are the means around their 10% and 90% points. Its count includes its share of the bonds, so a formally empty shell has one too.", "What a shell has below the lowest energy that is counted, as in the 2s bands of N, O and F, is left out, so its count can be short.", "Energies are from the valence-band top, and states are counted down to −12 eV. A shell may have gaps between its marks, so its centre is a mean and needn't be a level. Weight in a distant band can pull a mark far out, and the centre too.", "The shares of the highest filled and the lowest empty state are means over any states that are degenerate with them. Those within 0.3 eV can differ, since a flatter band nearby can outweigh that state.", "The rest of the states lies in shells that aren't named, such as most elements' outer s, or in no orbital, as between the atoms. Most metals' empty p shells aren't projected on, so their neighbours' counts and shares take in part of that weight.", "The remaining notes are on the crystal's structure and ground state.", "A crystal with this formula and space group has been made, but this one began from another, predicted structure, and needn't have the same arrangement of atoms.", "The gap in r²SCAN is typically 20 to 30% too narrow, by our tests."], "values": {"filled_shells": {"Zr 4d": {"electrons_per_atom": 1.7, "centre_eV": -3.35, "lower_mark_eV": -4.6, "upper_mark_eV": -1.4}, "O 2p": {"electrons_per_atom": 4.9, "centre_eV": -2.35, "lower_mark_eV": -4.3, "upper_mark_eV": -0.7}}, "shares_within_0.3_eV_of_the_valence_band_top_percent": {"O 2p": 97, "Zr 4d": 2, "the rest": 1}, "shares_within_0.3_eV_of_the_conduction_band_bottom_percent": {"Zr 4d": 86, "O 2p": 11, "the rest": 3}, "shares_of_the_highest_filled_state_percent": {"O 2p": 99, "the rest": 1}, "shares_of_the_lowest_empty_state_percent": {"Zr 4d": 87, "O 2p": 11, "the rest": 2}}, "structure": {"cell": {"a": 5.206, "b": 5.327, "c": 10.224}, "sites": [["Zr", "8c", 0.0413, 0.1583, 0.1381], ["O", "8c", 0.1721, 0.6636, 0.5322], ["O", "8c", 0.2481, 0.5877, 0.7751]], "relaxed_in": "r²SCAN", "starting_structure": "a calculated one from the Alexandria database"}, "ground_state": {"method": "r²SCAN", "program": "our DFT code", "energy_above_hull_meV_per_atom": 9, "magnetic_order": "none"}, "notes_on_the_results": {"notes": ["The remaining notes are on the crystal's structure and ground state.", "The crystal lies 9 meV per atom above another structure of this formula, a measured one (COD 2300296) in space group P2_1/c."]}, "run_times": {"this_property": ["Our DFT code, r²SCAN single point with density of states (24 atoms, 75 k-points, 726-point k-mesh for the density of states): 27 s on 16 vCPUs (AMD EPYC)."]}}